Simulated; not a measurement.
{"formula": "Ag2MnInS4", "space_group": "I-4", "property": "phonon spectrum", "method": {"name": "harmonic phonons by finite displacements in r²SCAN", "program": "The DFT code for the forces and phonopy 4.13 for the dynamical matrices, with our own scripts for the force constants, their interpolation and the sums", "known_error": "In our tests on crystals that r²SCAN makes magnetic metals, the highest optical frequency at Γ, without any longitudinal shift, was typically 4% from the measured one and at worst 19% (12 crystals), but it gave a stable ferromagnet (hcp Co) a large imaginary mode in two programs. Those tests had phonopy's usual interpolation, and not this one, which hasn't been tested against measurement. It's least sure for the softest sound waves, which it can make too stiff or too soft, and so for the displacements, above all in layers, chains or molecules."}, "notes": ["The force constants are from frozen waves at 4 distinct wavevectors, on a superlattice that is at least 11 Å across.", "The electrons are smeared by 0.15 eV, which weakens any anomaly that comes from the Fermi surface.", "The sums over the modes are given whether or not the crystal survives to each temperature, and leave out anharmonicity, thermal expansion, the electrons' part and the spins' part.", "The k-points can move a metal's low modes far: in our tests a denser mesh raised one by half in one metal, and made a large imaginary one real in another.", "An instability that the Fermi surface causes between the calculated wavevectors could be missed, as could a weak one to a uniform strain.", "The Debye temperature is that of a Debye spectrum with the same mean frequency, and can lie far from the usual one, which rests on the sound waves.", "Wavevectors q are in the reciprocal axes of the conventional cell.", "The remaining notes are on the crystal's structure and ground state.", "Without a U, r²SCAN can turn an insulating sulfide or selenide with moments into a metal, as r²SCAN did GaV₄S₈ in our tests, though most such metals had no gap in HSE06 either.", "r²SCAN can give a metal moments that are too large, or that the real one lacks, and can choose the wrong order."], "caution": "The crystal's structure or ground state is in some doubt; see the notes after the results.", "structure": {"cell": {"a": 5.762, "c": 11.118}, "sites": [["Ag", "2a", 0, 0, 0], ["Ag", "2c", 0, 0.5, 0.25], ["Mn", "2b", 0, 0, 0.5], ["In", "2d", 0, 0.5, 0.75], ["S", "8g", 0.2327, 0.2394, 0.6201]], "relaxed_in": "r²SCAN", "starting_structure": "a calculated one from the Alexandria database"}, "values": {"has_imaginary_modes": false, "highest_frequency_cm-1": 328, "optical_frequencies_at_gamma_cm-1": [43, 43, 57, 65, 81, 81, 139, 139, 158, 208, 219, 219, 235, 256, 280, 280, 297, 300, 311, 317, 317], "frequencies_at_zone_boundary_cm-1": {"q = (1/2, 0, 1/2)": [33, 38, 48, 49, 57, 63, 72, 77, 100, 129, 140, 147, 204, 218, 222, 226, 237, 276, 282, 288, 290, 309, 319, 328], "q = (1/2, 1/2, 0)": [35, 36, 38, 43, 43, 52, 68, 75, 108, 131, 146, 146, 212, 214, 217, 224, 256, 277, 281, 283, 294, 311, 316, 326], "q = (0, 0, 1)": [38, 38, 45, 45, 49, 53, 69, 69, 96, 130, 146, 146, 205, 216, 216, 217, 256, 276, 276, 284, 289, 313, 313, 328]}, "dispersion_cm-1": {"(ζ, 0, 0)": {"ζ = 0": [0, 0, 0, 43, 43, 57, 65, 81, 81, 139, 139, 158, 208, 219, 219, 235, 256, 280, 280, 297, 300, 311, 317, 317], "ζ = 1/4*": [25, 27, 41, 46, 52, 59, 66, 78, 81, 137, 139, 155, 206, 218, 222, 232, 249, 278, 282, 292, 295, 309, 319, 323], "ζ = 1/2*": [37, 39, 44, 48, 60, 65, 67, 79, 98, 131, 138, 149, 204, 219, 224, 227, 236, 275, 283, 287, 290, 308, 319, 328], "ζ = 3/4*": [37, 43, 44, 49, 54, 55, 65, 73, 104, 130, 142, 146, 206, 216, 218, 224, 245, 274, 280, 285, 289, 311, 316, 328], "ζ = 1": [38, 38, 45, 45, 49, 53, 69, 69, 96, 130, 146, 146, 205, 216, 216, 217, 256, 276, 276, 284, 289, 313, 313, 328]}, "(ζ, ζ, 0)": {"ζ = 0": [0, 0, 0, 43, 43, 57, 65, 81, 81, 139, 139, 158, 208, 219, 219, 235, 256, 280, 280, 297, 300, 311, 317, 317], "ζ = 1/8*": [12, 19, 39, 43, 45, 59, 65, 79, 82, 138, 139, 157, 207, 219, 220, 233, 253, 279, 281, 294, 297, 310, 317, 322], "ζ = 1/4*": [23, 34, 40, 44, 57, 62, 70, 76, 85, 134, 140, 153, 206, 217, 220, 229, 250, 277, 284, 287, 296, 308, 318, 325], "ζ = 3/8*": [33, 37, 40, 44, 50, 55, 67, 78, 101, 131, 142, 150, 208, 216, 219, 224, 253, 276, 280, 288, 294, 309, 317, 326], "ζ = 1/2": [35, 36, 38, 43, 43, 52, 68, 75, 108, 131, 146, 146, 212, 214, 217, 224, 256, 277, 281, 283, 294, 311, 316, 326]}, "(0, 0, ζ)": {"ζ = 0": [0, 0, 0, 43, 43, 57, 65, 81, 81, 139, 139, 158, 208, 219, 219, 235, 256, 280, 280, 297, 300, 311, 317, 317], "ζ = 1/4*": [14, 14, 27, 43, 43, 57, 64, 79, 79, 140, 140, 156, 207, 219, 219, 234, 256, 279, 279, 291, 298, 316, 317, 317], "ζ = 1/2*": [26, 26, 43, 43, 48, 55, 66, 75, 75, 143, 143, 150, 206, 218, 218, 229, 257, 278, 278, 284, 295, 315, 315, 323], "ζ = 3/4*": [35, 35, 44, 44, 50, 54, 71, 71, 84, 139, 145, 145, 205, 216, 216, 222, 257, 276, 276, 282, 292, 314, 314, 327], "ζ = 1": [38, 38, 45, 45, 49, 53, 69, 69, 96, 130, 146, 146, 205, 216, 216, 217, 256, 276, 276, 284, 289, 313, 313, 328]}}, "density_of_states": {"bin_width_cm-1": 20, "percent_of_modes": [0, 8, 15, 10, 2, 2, 5, 7, 0, 0, 9, 8, 4, 6, 11, 8, 4]}, "mean_frequency_cm-1": 172, "mean_frequency_by_element_cm-1": {"Ag": 74, "Mn": 178, "In": 116, "S": 234}, "debye_temperature_of_the_mean_frequency_K": 331, "widest_gap_cm-1": 46, "branch_groups": [{"branches": 9, "range_cm-1": [0, 110], "kinetic_energy_percent": {"Ag": 54, "In": 22, "S": 15}}, {"branches": 3, "range_cm-1": [129, 158], "kinetic_energy_percent": {"Mn": 40, "Ag": 22, "S": 22, "In": 16}}, {"branches": 5, "range_cm-1": [204, 257], "kinetic_energy_percent": {"S": 90}}, {"branches": 4, "range_cm-1": [274, 300], "kinetic_energy_percent": {"S": 81, "In": 11}}, {"branches": 3, "range_cm-1": [307, 328], "kinetic_energy_percent": {"S": 75, "Mn": 24}}], "zero_point_energy_meV_per_atom": 32.1, "vibrational_free_energy_meV_per_atom": {"50 K": 31, "100 K": 25, "200 K": 2, "298 K": -31, "600 K": -175, "1000 K": -426}, "vibrational_entropy_J_per_K_mol_atoms": {"50 K": 6.9, "100 K": 15.1, "200 K": 28.0, "298 K": 36.9, "600 K": 53.6, "1000 K": 66.2}, "isochoric_heat_capacity_J_per_K_mol_atoms": {"50 K": 8.9, "100 K": 15.3, "200 K": 21.3, "298 K": 23.1, "600 K": 24.5, "1000 K": 24.8}, "isochoric_specific_heat_at_298_K_J_per_g_K": 0.36, "mean_on_site_force_constant_N_per_m": {"Ag": 53, "Mn": 134, "In": 141, "S": 115}, "rms_displacement_along_one_axis_at_298_K_Å": {"Ag": 0.171, "Mn": 0.13, "In": 0.135, "S": 0.136}, "rms_displacement_along_one_axis_at_0_K_Å": {"Ag": 0.054, "Mn": 0.051, "In": 0.045, "S": 0.056}, "rms_displacement_by_axis_at_298_K_Å": {"Ag": {"c": 0.179, "perpendicular to c": 0.166}, "Mn": {"c": 0.127, "perpendicular to c": 0.131}, "In": {"c": 0.135, "perpendicular to c": 0.135}, "S": {"c": 0.138, "perpendicular to c": 0.134}}}, "ground_state": {"method": "r²SCAN", "program": "dft", "energy_above_hull_meV_per_atom": 45, "magnetic_order": "ferromagnetic"}, "notes_on_the_results": {"notes": ["For the interpolation, each force constant is shared among its pair's periodic images, with weights that fall as the seventh power of their distance, and the shares are then adjusted to meet Born and Huang's conditions of rotational invariance and zero stress. That leaves the modes at the superlattice's own wavevectors as they were calculated.", "The zone's boundary is listed only where a wave doubles the cell. The softest mode there has 53% of its kinetic energy on Ag, 23% on In and 18% on S. Ag moves furthest.", "The forces are those of its calculated ferromagnetic order at 0 K.", "The dispersion's lines are in the reciprocal axes of the conventional cell, and run from Γ up to the wave that doubles the primitive cell. A point with * is interpolated, which is least sure for the lowest branches, and can make a real mode imaginary, or an imaginary one real.", "The remaining notes are on the crystal's structure and ground state.", "The Mn ions lie on a symmetry axis and, by a rough count from the net moment, may have their d level partly filled. Uniform strains that split it led to no clearly lower state, but no run started from a Jahn–Teller distortion that alternates from ion to ion. So r²SCAN could have missed a gap that needs such a distortion, or an order of the orbitals or charges."]}, "run_times": {"this_property": ["r²SCAN single point, 59 runs (spin-polarised): from 35 s (8 atoms, 576 k-points) to 3.1 min (16 atoms, 288 k-points) on 16 vCPUs (Intel Xeon), summing to 1.9 h.", "phonopy, phonon spectrum and thermal properties from given force constants (8 atoms): 1 s on 4 vCPUs (AMD EPYC).", "phonopy, phonon spectrum and thermal properties from given force constants (8 atoms): 1 s on 1 vCPU (Intel Xeon).", "phonopy, phonon density of states from given force constants (8 atoms): 1 s on 1 vCPU (Intel Xeon).", "phonopy, phonon dispersion from given force constants (8 atoms): 1 s on 1 vCPU (Intel Xeon).", "Together these used 30 vCPU-hours."]}}